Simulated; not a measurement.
{"formula": "Na2MgPuS4", "space_group": "P2/m", "property": "band gap", "method": {"name": "HSE06, without phonons or spin–orbit coupling", "program": "dft", "known_error": "We have no test on such magnets, and in our tests on four magnetic dioxides of actinides HSE06 missed the measured gap by 0.3 eV on average."}, "notes": ["Whether the gap is direct is judged in the zone of the magnetic cell, which is twice as large as the crystal's primitive cell and folds its bands.", "Spin–orbit coupling, which is left out, splits a partly filled f shell, and may change this gap markedly.", "The remaining notes are on the crystal's structure and ground state.", "A partly filled 5f shell has several states in r²SCAN, and a calculation can end in one that is up to 0.1 eV per atom above the lowest, with another gap and another ranking of the magnetic orders.", "r²SCAN puts the filled 5f levels of plutonium too high and the empty ones too low, so the real gap may be much wider than r²SCAN's.", "r²SCAN can choose the wrong magnetic order, or give one to a crystal that really has none."], "caution": "The crystal's structure or ground state is in some doubt; see the notes after the results.", "structure": {"cell": {"a": 6.615, "b": 3.949, "c": 6.955, "beta": 108.64}, "sites": [["Na", "1a", 0, 0, 0], ["Na", "1e", 0.5, 0.5, 0], ["Mg", "1f", 0, 0.5, 0.5], ["Pu", "1g", 0.5, 0, 0.5], ["S", "2m", 0.238, 0, 0.7197], ["S", "2n", 0.255, 0.5, 0.2747]], "relaxed_in": "r²SCAN", "starting_structure": "a calculated one from the Alexandria database"}, "values": {"band_gap_eV": 1.96, "gap_type": "indirect, but nearly direct", "least_direct_gap_eV": 1.98, "band_gap_with_spin_orbit_eV": null}, "ground_state": {"method": "r²SCAN", "program": "dft", "energy_above_hull_meV_per_atom": 20, "band_gap_eV": 0.93, "band_gap_with_spin_orbit_eV": 0.81, "magnetic_order": "antiferromagnetic"}, "notes_on_the_results": {"notes": ["HSE06 with spin–orbit coupling isn't set up here for magnets. The change that the coupling makes in r²SCAN would leave a gap of 1.85 eV, but what it does to this partly filled shell there needn't hold in HSE06.", "The remaining notes are on the crystal's structure and ground state.", "The ground state's moments on plutonium are the spins alone, without the orbital moments that spin–orbit coupling brings. The real moments on plutonium, and their order, may be quite different, or they may vanish.", "A run with spin–orbit coupling can settle in several states, so it was started both afresh and from the saved density of a run without the coupling. The start from the density gives the values with the coupling, since it ended 30 meV per Pu atom below the fresh start, which had a gap of 0.89 eV. These starts can't rule out a still lower state. Each run that read the density was on the DFT code, and its time includes a repeat of the run that saved it."]}, "run_times": {"this_property": ["HSE06 single point with band energies, 2 runs (16 atoms, 30 k-points, bands at 5 k-points, spin-polarised): 7.3 to 10 min each on 16 vCPUs (Intel Xeon).", "PBEsol+U single point, 2 runs (16 atoms, 9 k-points, spin-polarised): 9 to 27 s each on 4 vCPUs (Intel Xeon).", "PBEsol+U search for the lowest filling of the orbitals (16 atoms, 9 k-points, spin-polarised, light settings): 48 s on 4 vCPUs (Intel Xeon).", "Together these used 4.7 vCPU-hours."]}}